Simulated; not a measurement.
{"formula": "CuVS2", "space_group": "P6_3/mmc", "property": "effective masses", "method": {"name": "r²SCAN without spin–orbit coupling or phonons, as the bare bands' conductivity masses, averaged over each edge's carriers at 300 K", "program": "The DFT code and BoltzTraP2 26.3.1", "known_error": "We have no test on magnets, whose masses depend strongly on the functional."}, "notes": ["A carrier's mass is the harmonic mean over directions.", "The distance to the next band is the least at one k-point, among the states within 0.1 eV of the edge.", "The masses are averaged over magnetic domains.", "The moments are held in their order, which a real crystal may have lost at 300 K. Another order, even of nearly the same energy, can halve or double a heavy mass.", "The remaining notes are on the crystal's structure and ground state.", "r²SCAN can choose the wrong magnetic order, or give one to a crystal that really has none."], "caution": "Some of these results are doubtful; see the notes after them.", "structure": {"cell": {"a": 3.255, "c": 14.317}, "sites": [["Cu", "2a", 0, 0, 0], ["V", "2c", "1/3", "2/3", 0.25], ["S", "4e", 0, 0, 0.1497]], "relaxed_in": "r²SCAN", "starting_structure": "a calculated one from the Alexandria database"}, "values": {"electron_mass_mₑ": 0.32, "electron_masses_by_direction_mₑ": {"in the ab plane": 0.35, "along c": 0.27}, "electron_density_of_states_mass_mₑ": 0.56, "effective_density_of_conduction_states_at_300_K_per_cm3": 1e+19, "distance_to_the_next_conduction_band_of_its_spin_eV": 0.26, "hole_mass_mₑ": 2.2, "hole_masses_by_direction_mₑ": {"in the ab plane": 1.7, "along c": 4.9}, "hole_density_of_states_mass_mₑ": 5.8, "effective_density_of_valence_states_at_300_K_per_cm3": 3.5e+20, "distance_to_the_next_valence_band_of_its_spin_eV": 0.0}, "ground_state": {"method": "r²SCAN", "program": "dft", "energy_above_hull_meV_per_atom": 134, "magnetic_order": "antiferromagnetic"}, "notes_on_the_results": {"notes": ["HSE06 puts a band edge in another valley, so the masses may differ from these.", "The gap of these bands, 0.25 eV, is well under HSE06's, 0.61, but HSE06 can overstate the gaps of such compounds, so either may be the nearer.", "The real crystal may be a metal, without these band edges.", "The magnetic cell is twice as large as the crystal's primitive cell. That folds the bands, so the next band can be the same one, brought from another wavevector.", "The remaining notes are on the crystal's structure and ground state.", "In its magnetic order, a distortion strains the crystal by up to 0.5% and shifts atoms by up to 0.06 Å, which is averaged out in the structure that is given.", "Calculated moments can open a gap as narrow as this crystal's in one that is really a metal, as r²SCAN's do in TaSe₂, though a real gap may also be wider."]}, "run_times": {"this_property": ["r²SCAN single point with band energies, 7 runs (16 atoms, 140 k-points, spin-polarised): from 6 s (bands at 1 k-point) to 43 s (bands at 320 k-points) on 16 vCPUs (AMD EPYC), summing to 3.5 min.", "BoltzTraP2, band interpolation and Boltzmann transport (16 atoms, 8 bands, 748 irreducible k-points): 21 s on 4 vCPUs (AMD EPYC).", "Together these used 58 vCPU-minutes."]}}